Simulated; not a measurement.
{"formula": "CoGa2F9", "space_group": "C2/m", "property": "electronic permittivity and Born charges", "method": {"name": "HSE06 perturbation theory, with the ions held, on the structure from r²SCAN+U (U = 2.3 eV on Co), in its magnetic order and averaged over that order's domains", "program": "dft", "known_error": "In our tests of HSE06 on 15 magnetic insulators, beside four in which it gave no value or didn't finish, the electronic permittivity was typically 6% from the measured one, and no crystal's mean error was much over 10%, except in two compounds of Eu, whose values were 20 and 51% too high."}, "notes": ["The indices and the reflectance, at normal incidence, hold well below the gap and above the vibrations, and the polarisability is by Clausius and Mossotti's relation. A single permittivity is a mean over directions, and the single index and the reflectance follow from the mean electronic permittivity. The principal indices are listed lowest first, and the birefringence is their spread.", "Tensors have x along a and y in the plane of a and b, and a Born tensor is that of the atom at its site's listed position, with a row for each direction of the field. An element's sites are numbered in the structure's order.", "The structure's stability wasn't tested in HSE06.", "The remaining notes are on the crystal's structure and ground state.", "In our tests on five chlorides and bromides, the gap in r²SCAN with a U was up to 1.5 eV too narrow. We have tested no fluoride, whose gap may be several eV too narrow.", "r²SCAN+U can choose the wrong magnetic order, or give one to a crystal that really has none.", "With a U, an order of the d orbitals can distort a crystal far more than it really does."], "values": {"electronic_permittivity": 2.2, "refractive_index": 1.48, "principal_refractive_indices": [1.469, 1.47, 1.509], "birefringence": 0.04, "reflectance_below_the_gap": 0.038, "electronic_polarisability_Å3_per_formula_unit": 11.0, "electronic_permittivity_tensor": [[2.24, 0, 0.06], [0, 2.16, 0], [0.06, 0, 2.2]], "born_charges_e": [{"site": "Co", "mean": 3.49, "tensor": [[3.72, 0, 0.29], [0, 3.35, 0], [0.19, 0, 3.41]]}, {"site": "Ga", "mean": 3.51, "tensor": [[3.53, 0, 0.04], [0, 3.44, 0], [0.12, 0, 3.56]]}, {"site": "F1", "mean": -1.13, "tensor": [[-1.51, 0, -0.58], [0, -0.7, 0], [-0.65, 0, -1.18]]}, {"site": "F2", "mean": -1.14, "tensor": [[-0.91, 0.32, 0.24], [0.34, -1.3, -0.48], [0.32, -0.6, -1.21]]}, {"site": "F3", "mean": -1.25, "tensor": [[-1.87, 0, -0.9], [0, -0.63, 0], [-0.86, 0, -1.25]]}, {"site": "F4", "mean": -1.16, "tensor": [[-0.93, -0.49, 0.38], [-0.48, -1.42, 0.66], [0.33, 0.59, -1.11]]}]}, "structure": {"cell": {"a": 9.239, "b": 5.349, "c": 6.539, "beta": 90.27}, "sites": [["Co", "2a", 0, 0, 0], ["Ga", "4i", 0.3324, 0, 0.3348], ["F", "2d", 0, 0.5, 0.5], ["F", "4f", 0.25, 0.25, 0.5], ["F", "4i", 0.1554, 0, 0.1797], ["F", "8j", 0.0939, 0.2539, 0.8373]], "relaxed_in": "r²SCAN+U (U = 2.3 eV on Co)", "starting_structure": "a calculated one, made by putting other elements into a structure from the Materials Project or the Crystallography Open Database and relaxing it with the learned potential PET-OMat"}, "ground_state": {"method": "r²SCAN+U", "program": "dft", "energy_above_hull_meV_per_atom": 37, "magnetic_order": "antiferromagnetic"}, "notes_on_the_results": {"notes": ["The remaining notes are on the crystal's structure and ground state.", "The crystal's relaxation began in space group P-3m1 with 12 atoms in the primitive cell, and didn't keep that symmetry."]}, "run_times": {"this_property": ["HSE06 single point (24 atoms, 18 k-points, spin-polarised): 17 min on 16 vCPUs (Intel Xeon).", "HSE06 DFPT permittivity and Born charges with their ground state (24 atoms, 18 k-points, further k-points of its own for the field's response, spin-polarised): 7.7 min on 32 vCPUs (Intel Xeon).", "Together these used 8.7 vCPU-hours."]}}